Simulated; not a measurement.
{"formula": "Sr2MnRh4Ge3", "space_group": "P-4m2", "property": "magnetic moments under pressure", "method": {"name": "r²SCAN, from cells of slightly less and more volume with the shape and atoms relaxed, at 0 K", "program": "dft", "known_error": "In our tests of r²SCAN on three strongly magnetic metals, the net moment's fall with pressure was within 12% of the measured one in two of them, but three times too small in YFe₂, and in 29 crystals whose d ln m/d ln V was 1 or more, another meta-GGA found no magnetic order in half, and typically differed by a factor of two in the rest."}, "notes": ["The remaining notes are on the crystal's structure and ground state.", "r²SCAN can give a metal moments that are too large, or that the real one lacks, and can choose the wrong order."], "values": {"log_moment_slope_with_log_volume": 0.29, "hydrostatic_bulk_modulus_GPa": 114}, "structure": {"cell": {"a": 4.25, "c": 10.351}, "sites": [["Sr", "2g", 0, 0.5, 0.2511], ["Mn", "1a", 0, 0, 0], ["Rh", "1c", 0.5, 0.5, 0.5], ["Rh", "1d", 0, 0, 0.5], ["Rh", "2g", 0, 0.5, 0.8691], ["Ge", "1b", 0.5, 0.5, 0], ["Ge", "2g", 0, 0.5, 0.6233]], "relaxed_in": "r²SCAN", "starting_structure": "a calculated one from the Alexandria database"}, "ground_state": {"method": "r²SCAN", "program": "dft", "energy_above_hull_meV_per_atom": 12, "magnetic_order": "antiferromagnetic"}, "notes_on_the_results": {"notes": ["With 2% less and more volume (steps of 0.02 in ln V), and the shape and atoms relaxed, in the same magnetic order, the pressure changes by +2.40 and −2.18 GPa, which is a bulk modulus of 114 GPa. Each 1% of volume changes a by 0.32% and c by 0.36%.", "The integral of the spin density's size, which is 0.51 μB per atom, changes by −0.61% when squeezed and by +0.56% when stretched, so d ln m/d ln V is 0.29."]}, "run_times": {"this_property": ["r²SCAN relaxation in a fixed cell, 5 runs (20 atoms, 256 k-points, spin-polarised): from 2.0 min (3 steps) to 4.5 min (4 steps) on 16 vCPUs (Intel Xeon), summing to 14 min."]}}